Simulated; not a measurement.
{"property": "adsorption energy", "adsorbate": "CF4", "adsorbate_name": "carbon tetrafluoride", "adsorbate_formula": "CF4", "surface": "bare TiN(100)", "series": ["Adsorption of the fluoromethanes on bare TiN(100), changing the number of F", "Adsorption of the fluorocarbons on bare TiN(100), changing the carbon frame", "Adsorption of CFx on bare TiN(100), changing the number of F", "Adsorption of compounds of C on bare TiN(100), changing the ligands", "Adsorption of the compounds MF4 on bare TiN(100), changing the central atom M", "Adsorption of CF4 on the metals, nitrides and oxides that meet in selective deposition, changing the surface"], "definition": "The energy of the slab with one adsorbate, less those of the relaxed clean slab and the free adsorbate, so that a negative one means binding. It has no zero-point, thermal or spin–orbit term.", "method": "Plane-wave PAW DFT, with a dipole correction and Gaussian smearing of 0.2 eV, extrapolated to none. r²SCAN+rVV10 relaxed the slabs at a cutoff of 570 eV with a shifted 2×2 mesh, and their energies are single points with a Γ-centred 3×3 mesh. rev-vdW-DF2 and vdW-DF2 each relaxed the lowest structure and its references again, with no search of its own (so a looser form may be lower in it) and with the slab scaled to its own lattice, at 510 eV (570 for vdW-DF2). The free adsorbate is in a box, at Γ with 0.01 eV of smearing. The DFT code's cutoffs are the middle of a smooth edge, and its single points have its search for lower electronic states. The slab's runs have no spin.", "slab": "The slab was cut from the bulk crystal, with 4 atomic layers. The lowest 2 are held at the bulk's places. Its cell has 52 Ti and 52 N, and one adsorbate on one side, which is 0.86 per nm².", "search": "The learned potential PET-MAD with D3 and another learned potential proposed poses from 208 starts and 48 further moves. DFT took a few steps in 10 trials, and went on to relax 4. The search was for the whole molecule, and didn't look for its reactions, whose products may lie much lower. Starts were put in contact, so a barrier may lie between the gas and a structure here.", "known_errors": "Against 5 measured energies of small molecules on RuO₂, IrO₂ and TiN, r²SCAN+rVV10 failed our check. It missed them by 0.47 eV on average (41% of their mean), mostly binding too strongly. The other methods' errors in the energies were 31% in rev-vdW-DF2, 17% in vdW-DF2 and 36% in RPBE. None of those adsorbates had F. Against the RPA on its own structures, on Cu, Ru, Mo and TiN, r²SCAN+rVV10 bound molecules more strongly by 0.42 eV on average (44%, in 38 cases), and atoms and radicals by 0.45 eV (12%, in 17). rev-vdW-DF2 did so by 21% and 13%. In 70 random cases, two searches that were at least as thorough as this one differed by over 0.05 eV in five (by up to 1.2 eV, or about 50%), and in a sixth only one of them found a minimum with the molecule whole. So a lower structure is missed in a few per cent or more. In 25 cases, 1.3 to 2 times the area moved the energy by 0.02 eV on average (1%), and 0.19 at most. On ten metallic faces two more held layers moved CO's and O's energies by 0.06 eV on average (2%), and by 0.13 at most. ", "doubts": ["Some of these results are doubtful; see the notes after them."], "adsorption_energy_eV": {"r²SCAN+rVV10": -0.33, "rev-vdW-DF2": -0.21, "vdW-DF2": -0.22}, "agreement": "The 3 functionals agree on the sign. They span 0.12 eV, or 36% of r²SCAN+rVV10's value.", "in_r²SCAN+rVV10": {"geometry": {"about": "A bond here is a distance within 0.4 Å of the sum of two covalent radii, or 0.3 Å with H, and a partial one within about 0.7 Å.", "binding": "Its F is near enough to the surface's Ti for a long or partial bond.", "bonds_to_the_surface": {"adsorbate F (which had bonds to 1 C) to surface Ti (which had 5 N among its neighbours)": {"ang": [2.75], "bond_index_ICOBI": [0.05]}}, "height_of_its_lowest_F_over_the_outermost_N_and_Ti_ang": 2.65, "its_most_changed_bonds_free_and_adsorbed_ang": {"C–F": [[1.324, 1.332], [1.324, 1.331], [1.324, 1.318], [1.324, 1.32]]}, "largest_move_in_the_slab_but_for_H_ang": {"N": 0.01}, "shortest_distance_to_its_periodic_images_ang": 8.7}, "parts_of_the_energy_eV": {"straining_the_slab": 0.0, "straining_the_adsorbate": 0.0, "joining_the_two_in_those_shapes": -0.33}, "rVV10's_term_within_the_whole_eV": -0.21, "bader_charges_e": {"net_on_the_adsorbate's_atoms": -0.05, "at_its_closest_bonds_before_and_after": {"adsorbate F (which had bonds to 1 C)": [-0.66, -0.68], "surface Ti (which had 5 N among its neighbours)": [1.84, 1.85]}}, "dipole_of_the_free_adsorbate_debye": 0.0, "work_function_clean_and_covered_eV": [2.78, 2.61], "d_band_centre_of_the_clean_site_from_the_fermi_level_eV": {"Ti": 0.83}, "vibrations": {"about": "Harmonic and unscaled. The slab is fixed. Modes against the surface are rough, and those under 100 cm⁻¹ aren't listed.", "free_per_cm": [1242, 1238, 1238, 901, 623, 623, 623, 429, 429], "adsorbed_per_cm": [1249, 1223, 1186, 894, 622, 618, 616, 432, 429, 101], "change_of_zero_point_energy_on_adsorption_eV": 0.01}, "structure": {"about": "In Å, from the slab's nearest atom, with z along the outward normal.", "cell_ang": [[10.77, 0.0, 0.0], [0.0, 10.77, 0.0], [0.0, 0.0, 23.0]], "adsorbate": ["C -1.52 0.38 3.34", "F -2.17 1.38 2.74", "F -2.24 -0.72 3.30", "F -0.35 0.17 2.73", "F -1.28 0.72 4.60"], "nearest_atoms_of_the_slab": ["Ti 0.00 0.00 0.00", "Ti -2.49 1.66 0.00", "N -2.07 -0.42 0.14", "N -0.41 2.07 0.14", "N 0.41 -2.07 0.15", "N -4.56 1.24 0.15", "N 2.07 0.42 0.15", "N -2.90 3.73 0.15", "Ti -1.66 -2.49 -0.01", "Ti -4.14 -0.83 -0.01"]}}, "as_the_other_functionals_relaxed_it": {"rev-vdW-DF2": {"lattice_longer_by_percent": 0.1, "binding": "No atom of it is within bonding distance of the surface, and it has no ordinary hydrogen bond.", "distance_from_its_F_to_Ti_ang": 2.95}, "vdW-DF2": {"lattice_longer_by_percent": 2.5, "binding": "No atom of it is within bonding distance of the surface, and it has no ordinary hydrogen bond.", "distance_from_its_F_to_Ti_ang": 3.04}}, "orbital_levels_from_the_vacuum_eV": {"about": "An empty level within 1.2 eV of the vacuum is left out.", "r²SCAN+rVV10": {"free_adsorbate": {"highest_filled": -10.92}}}, "notes_on_the_results": {"doubts": ["In r²SCAN+rVV10, the DFT code gave the warning density_in_vacuum for the slab with the adsorbate.", "In rev-vdW-DF2, the DFT code gave the warning density_in_vacuum for the slab with the adsorbate.", "In vdW-DF2, the DFT code gave the warning density_in_vacuum for the slab with the adsorbate."]}, "runs_below": "They are those on the slab with its adsorbate, and any that ran out of memory. The references' had like inputs, and are left out with their warnings. The first steps were stopped after six on purpose, which the DFT code can call a failure.", "run_times": ["relaxations with a learned potential, and not DFT (109 atoms): 18 s on one shared H100.", "search for poses with the learned potential PET-MAD-S 1.6.0 and D3 (109 atoms): 1,254 s on 16 vCPUs (AMD EPYC).", "r²SCAN+rVV10 first steps from several poses in the DFT code, 3 runs (109 atoms): 559 to 1,097 s each on 8 vCPUs (AMD EPYC).", "r²SCAN+rVV10 relaxation, 3 runs (109 atoms): 103 to 488 s each on 8 vCPUs (AMD EPYC).", "r²SCAN+rVV10 forces at displaced structures, for vibrations, in the DFT code (109 atoms): 3,378 s on 8 vCPUs (Intel Xeon).", "run in the DFT code that needed more memory: 608 s on 8 vCPUs (AMD EPYC).", "r²SCAN+rVV10 single point (109 atoms): 389 s on 16 vCPUs (AMD EPYC).", "r²SCAN+rVV10 single point, 2 runs (109 atoms): 446 to 455 s each on 8 vCPUs (AMD EPYC).", "rev-vdW-DF2 relaxation (109 atoms): 190 s on 8 vCPUs (AMD EPYC).", "rev-vdW-DF2 single point (109 atoms): 166 s on 8 vCPUs (AMD EPYC).", "vdW-DF2 relaxation (109 atoms): 761 s on 8 vCPUs (AMD EPYC).", "vdW-DF2 single point (109 atoms): 153 s on 8 vCPUs (AMD EPYC)."]}